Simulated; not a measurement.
{"property": "hyperfine couplings of a paramagnetic defect, as ESR and ENDOR would see them", "host": "cubic BN", "formula": "BN", "defect": "Fe on a site of B", "symbol": "Fe_B", "charge": -1, "spin_S": "2", "method": "Every coupling is calculated by DFT, and not measured, in the plane-wave PAW program VASP 6.6.1 (a patched build), with the tensors as in Szász, Hornos, Marsman and Gali (Phys. Rev. B 88, 075202). Each is under its method's name: the screened hybrid HSE06; DD-PBE0, an unscreened hybrid with a share of 1/ε∞ = 0.224 of exact exchange (with ε∞ from r²SCAN in our DFT code); the meta-GGA r²SCAN; or the GGA PBEsol. With less exact exchange a trapped carrier tends to spread further. The cell has 216 sites, on r²SCAN's lattice from our DFT code, with the Γ point alone, a cutoff of 400 eV and the PAW files B, Fe_pv and N. The starting structure and the spin came from an earlier search over sites, shapes and spins, in r²SCAN and HSE06 in our DFT code. HSE06 relaxed it at that spin, aiming at forces under 0.05 eV/Å. Each method was then made self-consistent at that one structure and spin, from HSE06's orbitals. The contact term includes VASP's perturbative term for the core's polarisation at B, Fe and N, which VASP finds with a GGA's potential in every method. No zero-field splitting is given, since this method can't give one for spins on heavier atoms or on separate anions. The calculation is scalar-relativistic, with no spin–orbit coupling, and so has no g shift and no orbital term. It has no vibrations either. Nuclear spins, moments and abundances are from EasySpin's table, after Stone (IAEA INDC(NDS)-0658 and 0650).", "lab_check": "For transition-metal guests' own nuclei, the method missed its check against 28 measured couplings: HSE06's median error in a coupling's size was 39%, with 8 within 30%. DD-PBE0's was 39%, r²SCAN's 51% and PBEsol's 48%. Even the 16 d³ and d⁵ ions of V to Fe, which have little orbital moment, were all too small in size in HSE06, by 30 to 57%. The 5 d⁷ and d⁸ ions of Co, Ni and Cu, whose orbital term is left out, were all too large, by 15 to 216%. For nuclei other than transition-metal guests' own, the method passed its check against 73 measured couplings of 45 centres: HSE06's median error in a coupling's size was 7%, with 65 within 30%. DD-PBE0's was 7%, r²SCAN's 10% and PBEsol's 19%. HSE06's median error in 16 measured quadrupole couplings' sizes was 8%, and 58 of 71 centres had the point group of their source's model. Signs weren't checked, and many of the measured values were read from abstracts or from others' tables. Another 8 measured centres have no finished calculation.", "known_error": "In tests in HSE06 on a few centres, the largest coupling of the atom with the most spin changed by up to 7% in a cell twice as large (5 centres, in SiC, AlN, Si₃N₄ and HfO₂), by up to 3% with a higher cutoff and finer grids (9 centres), and by under 1% when relaxed further (10). In the first two of those tests, weaker couplings changed by up to 11% and 6%. All of those were at the Γ point. For five more centres in smaller cells of InGaZnO₄, In₂O₃ and ZnO, three of them at a mean-value point, the higher cutoff and finer grids changed none by over 4%. In narrower gaps the spin reaches further, and the errors are larger: for Se⁺ in Si, in PBEsol, 512 sites on a mesh changed the nearest Si's coupling by about 20%, and a weaker one by over a factor of two. Each PAW file was tested on a few small radicals or free ions, against all-electron X2C in PySCF in the same functional, with the coupling's operator by our own code. Each isotope below has VASP's error in a for the worst test with s-like spin, and for the worst with pure p or d spin, whose a comes from polarisation alone, where there was such a test. Those errors are percentages of the all-electron HSE06 value, and a positive one lies on the side away from zero. With p or d spin, much of r²SCAN's and PBEsol's difference from HSE06 in a is this error in the core's treatment, so b and the atoms' spins compare the functionals more fairly. The field gradients weren't tested in that way. Quadrupole couplings of B, Zn, Ga, Ge and In may be somewhat off. Searching 47 defects again, with three times the random moves, found a state that was over 0.1 eV lower at 5 of their 154 stable charges (3%), all in oxides.", "definitions": "Couplings are for H = S·A·I, with the state's whole spin S, and include the sign of the isotope's magnetic moment. The isotropic part a is the contact term. The axial part b is half of the dipolar principal value of largest size, so an axial tensor has a + 2b along its axis and a − b across it. At g = 2, 28.0 MHz splits a line by 1 mT. Vzz is the electric field gradient's principal value of largest size, and η is |Vxx − Vyy|/|Vzz|. In the methods other than HSE06, b and Vzz are from the principal values whose axes lie nearest to HSE06's. An atom's spin is the net spin, in electrons, of all the space that is nearer to it than to any other atom, so a vacancy's is shared among its neighbours. The parts by angular momentum are those within its PAW sphere, which misses much of a diffuse orbital and can take in some of a neighbour's. Places are in Å from the defect's middle. They and the axes are in the Cartesian frame of the primitive cell below. A small v is a vacancy.", "notes": ["In PBEsol a level is partly filled, or a filled one lies above an empty one, so there the state isn't a gapped ground state at this spin.", "Spin lies in the d shell of Fe. Except in high-spin d⁵ and octahedral d³, the missing orbital term can change its couplings by up to a factor of three, or even their sign."], "structure_in_HSE06": {"in_words": "One Fe lies on a 4-fold site of B, with 4 N at 1.84 Å.", "atoms_as_element_x_y_z_spin": ["Fe 0.00 0.00 0.00 3.35", "N -1.06 -1.06 1.07 0.08", "N -1.06 1.06 -1.07 0.08", "N 1.05 1.06 1.07 0.08", "N 1.06 -1.06 -1.07 0.08"]}, "spin_on_all_atoms_by_element": {"HSE06": {"B": 0.16, "Fe": 3.35, "N": 0.49}, "DD-PBE0": {"B": 0.17, "Fe": 3.32, "N": 0.51}, "r²SCAN": {"B": 0.18, "Fe": 3.21, "N": 0.61}, "PBEsol": {"B": 0.26, "Fe": 3.02, "N": 0.72}}, "isotopes": {"⁵⁷Fe": {"I": "1/2", "γ/2π_MHz/T": 1.379, "natural_abundance_percent": 2.119, "tests_on_radicals": {"with pure d spin": {"all_electron_a_in_HSE06_MHz": -40.0, "VASP's_error_percent": {"HSE06": -3, "r²SCAN": 23, "PBEsol": 2}}}}, "¹¹B": {"I": "3/2", "γ/2π_MHz/T": 13.663, "Q_barn": 0.04059, "natural_abundance_percent": 80.1, "tests_on_radicals": {"with s-like spin": {"all_electron_a_in_HSE06_MHz": 375, "VASP's_error_percent": {"HSE06": 1, "r²SCAN": 2, "PBEsol": 4}}, "with pure p spin": {"all_electron_a_in_HSE06_MHz": -22.0, "VASP's_error_percent": {"HSE06": 99, "r²SCAN": -81, "PBEsol": 5}}, "VASP's_error_in_b_in_HSE06_percent": 2}}, "¹⁴N": {"I": "1", "γ/2π_MHz/T": 3.078, "Q_barn": 0.02044, "natural_abundance_percent": 99.632, "tests_on_radicals": {"with s-like spin": {"all_electron_a_in_HSE06_MHz": 127, "VASP's_error_percent": {"HSE06": 2, "r²SCAN": 13, "PBEsol": 5}}, "with pure p spin": {"all_electron_a_in_HSE06_MHz": 26.2, "VASP's_error_percent": {"HSE06": 6, "r²SCAN": 67, "PBEsol": 22}}, "VASP's_error_in_b_in_HSE06_percent": 3}}}, "about_the_shells": "No symmetry was imposed on the runs. The approximate point group has those of the crystal's operations that keep the nearby atoms within 0.07 Å (0.2 Å in a flexible network, if its bonds match), and the main spins and their couplings within 15%, in HSE06 or on a mesh if one was run. Spins and tensors are averaged over it, since the supercell and its k-point often have less symmetry than the defect. Where they split like nuclei by more than that, the group found is too low. A shell is the nuclei of one element that lie about as far from the defect's middle and whose principal values match within about 5% of the largest, by symmetry or by chance. Its values are their mean, and its place, neighbours and axis are those of one of them. Only the defect's own atoms, those with the most spin and the most strongly coupled are given, and none that lies nearly as close to the defect's image in the next cell. The values are for one frozen structure, whose spin can be gathered on fewer atoms than ESR finds. A real centre that hops or tunnels between like distortions shows their average, and one on another of the host's sites may differ.", "approximate_point_group": "D2d", "shells": [{"nucleus": "⁵⁷Fe", "count": 1, "role": "the defect's own and the one with the most spin in HSE06", "place_Å": "0.00 0.00 0.00", "neighbours": "4 N at 1.84 Å", "spin_on_each_atom": {"HSE06": 3.346, "DD-PBE0": 3.323, "r²SCAN": 3.209, "PBEsol": 3.021}, "spin_in_its_sphere_in_HSE06": {"s": 0.02, "p": 0.144, "d": 3.126}, "isotropic_a_MHz": {"HSE06": -10.9, "DD-PBE0": -10.9, "r²SCAN": -7.38, "PBEsol": -8.78}, "core's_part_of_a_in_HSE06_MHz": -25.7, "axial_b_MHz": {"HSE06": 5.65, "DD-PBE0": 5.62, "r²SCAN": 5.22}, "principal_values_in_HSE06_MHz": [-16.5, -16.5, 0.41], "axis_of_b_in_HSE06": "0.00 0.00 1.00"}, {"nucleus": "¹¹B", "count": 4, "place_Å": "1.83 -1.83 -0.03", "from_the_nearest_atom_with_the_most_spin_Å": 2.59, "neighbours": "4 N at 1.51 to 1.59 Å", "spin_on_each_atom": {"HSE06": 0.015, "DD-PBE0": 0.015, "r²SCAN": 0.016, "PBEsol": 0.019}, "spin_in_its_sphere_in_HSE06": {"s": 0.002, "p": 0.003}, "isotropic_a_MHz": {"HSE06": 2.66, "DD-PBE0": 2.7, "r²SCAN": 2.76, "PBEsol": 2.02}, "core's_part_of_a_in_HSE06_MHz": -0.03, "axial_b_MHz": {"HSE06": 1.28, "DD-PBE0": 1.28, "r²SCAN": 1.24, "PBEsol": 1.21}, "principal_values_in_HSE06_MHz": [5.23, 1.58, 1.18], "axis_of_b_in_HSE06": "-0.70 0.70 -0.08", "quadrupole_coupling_eQVzz/h_MHz": {"HSE06": -0.56, "DD-PBE0": -0.55, "r²SCAN": -0.55, "PBEsol": -0.52}, "η_in_HSE06": 0.5}, {"nucleus": "¹¹B", "count": 8, "place_Å": "-1.84 0.03 -1.84", "from_the_nearest_atom_with_the_most_spin_Å": 2.6, "neighbours": "4 N at 1.50 to 1.59 Å", "spin_on_each_atom": {"HSE06": 0.011, "DD-PBE0": 0.011, "r²SCAN": 0.011, "PBEsol": 0.017}, "spin_in_its_sphere_in_HSE06": {"s": 0.001}, "isotropic_a_MHz": {"HSE06": 0.78, "DD-PBE0": 0.8, "r²SCAN": 0.66, "PBEsol": 1.49}, "core's_part_of_a_in_HSE06_MHz": 0.03, "axial_b_MHz": {"HSE06": 1.27, "DD-PBE0": 1.26, "r²SCAN": 1.23, "PBEsol": 1.19}, "principal_values_in_HSE06_MHz": [3.32, -0.6, -0.38], "axis_of_b_in_HSE06": "0.72 0.03 0.69", "quadrupole_coupling_eQVzz/h_MHz": {"HSE06": -0.62, "DD-PBE0": -0.62, "r²SCAN": -0.62, "PBEsol": -0.55}, "η_in_HSE06": 0.52}, {"nucleus": "¹⁴N", "count": 4, "place_Å": "1.06 -1.06 -1.07", "from_the_nearest_atom_with_the_most_spin_Å": 1.84, "neighbours": "3 B at 1.50 to 1.51 Å and 1 Fe at 1.84 Å", "spin_on_each_atom": {"HSE06": 0.083, "DD-PBE0": 0.086, "r²SCAN": 0.104, "PBEsol": 0.121}, "spin_in_its_sphere_in_HSE06": {"s": 0.001, "p": 0.042}, "isotropic_a_MHz": {"HSE06": 0.35, "DD-PBE0": 0.33, "r²SCAN": 1.13, "PBEsol": -0.08}, "core's_part_of_a_in_HSE06_MHz": -0.98, "axial_b_MHz": {"HSE06": 1.09, "DD-PBE0": 1.11, "r²SCAN": 1.31, "PBEsol": 1.38}, "principal_values_in_HSE06_MHz": [2.52, -0.92, -0.56], "axis_of_b_in_HSE06": "0.59 -0.59 -0.55", "quadrupole_coupling_eQVzz/h_MHz": {"HSE06": -2.47, "DD-PBE0": -2.45, "r²SCAN": -2.34, "PBEsol": -1.95}, "η_in_HSE06": 0.07}, {"nucleus": "¹⁴N", "count": 4, "place_Å": "2.74 -2.74 -0.91", "from_the_nearest_atom_with_the_most_spin_Å": 3.98, "neighbours": "4 B at 1.54 to 1.57 Å", "spin_on_each_atom": {"HSE06": 0.008, "DD-PBE0": 0.008, "r²SCAN": 0.01, "PBEsol": 0.011}, "spin_in_its_sphere_in_HSE06": {"s": 0.001, "p": 0.005}, "isotropic_a_MHz": {"HSE06": 1.01, "DD-PBE0": 1.04, "r²SCAN": 1.3, "PBEsol": 1.37}, "core's_part_of_a_in_HSE06_MHz": -0.08, "axial_b_MHz": {"HSE06": 0.18, "DD-PBE0": 0.18, "r²SCAN": 0.21, "PBEsol": 0.21}, "principal_values_in_HSE06_MHz": [1.37, 0.84, 0.82], "axis_of_b_in_HSE06": "0.68 -0.68 -0.28", "quadrupole_coupling_eQVzz/h_MHz": {"HSE06": -0.47, "DD-PBE0": -0.47, "r²SCAN": -0.46, "PBEsol": -0.44}, "η_in_HSE06": 0.02}, {"nucleus": "¹⁴N", "count": 8, "place_Å": "-2.75 -0.91 2.75", "from_the_nearest_atom_with_the_most_spin_Å": 3.99, "neighbours": "4 B at 1.54 to 1.57 Å", "spin_on_each_atom": {"HSE06": 0.006, "DD-PBE0": 0.006, "r²SCAN": 0.008, "PBEsol": 0.01}, "spin_in_its_sphere_in_HSE06": {"s": 0.001, "p": 0.004}, "isotropic_a_MHz": {"HSE06": 0.83, "DD-PBE0": 0.86, "r²SCAN": 1.04, "PBEsol": 1.29}, "core's_part_of_a_in_HSE06_MHz": -0.07, "axial_b_MHz": {"HSE06": 0.16, "DD-PBE0": 0.16, "r²SCAN": 0.18, "PBEsol": 0.2}, "principal_values_in_HSE06_MHz": [1.15, 0.68, 0.66], "axis_of_b_in_HSE06": "0.69 0.28 -0.67", "quadrupole_coupling_eQVzz/h_MHz": {"HSE06": -0.52, "DD-PBE0": -0.52, "r²SCAN": -0.52, "PBEsol": -0.47}, "η_in_HSE06": 0.03}, {"nucleus": "¹¹B", "count": 6, "place_Å": "0.00 0.00 -3.61", "from_the_nearest_atom_with_the_most_spin_Å": 3.61, "neighbours": "4 N at 1.56 to 1.57 Å", "spin_on_each_atom": {"HSE06": 0.0, "DD-PBE0": 0.0, "r²SCAN": 0.0, "PBEsol": 0.001}, "isotropic_a_MHz": {"HSE06": -0.06, "DD-PBE0": -0.06, "r²SCAN": -0.09, "PBEsol": -0.06}, "core's_part_of_a_in_HSE06_MHz": 0.0, "axial_b_MHz": {"HSE06": 0.54, "DD-PBE0": 0.53, "r²SCAN": 0.52, "PBEsol": 0.51}, "principal_values_in_HSE06_MHz": [1.01, -0.6, -0.59], "axis_of_b_in_HSE06": "0.00 0.00 1.00", "quadrupole_coupling_eQVzz/h_MHz": {"HSE06": -0.17, "DD-PBE0": -0.17, "r²SCAN": -0.18, "PBEsol": -0.17}}, {"nucleus": "¹⁴N", "count": 8, "place_Å": "2.71 0.90 -0.90", "from_the_nearest_atom_with_the_most_spin_Å": 3.0, "neighbours": "4 B at 1.56 to 1.59 Å", "spin_on_each_atom": {"HSE06": 0.005, "DD-PBE0": 0.005, "r²SCAN": 0.006, "PBEsol": 0.007}, "spin_in_its_sphere_in_HSE06": {"s": 0.001, "p": 0.003}, "isotropic_a_MHz": {"HSE06": 0.36, "DD-PBE0": 0.37, "r²SCAN": 0.48, "PBEsol": 0.56}, "core's_part_of_a_in_HSE06_MHz": -0.06, "axial_b_MHz": {"HSE06": 0.21, "DD-PBE0": 0.21, "r²SCAN": 0.21, "PBEsol": 0.2}, "principal_values_in_HSE06_MHz": [0.78, 0.17, 0.12], "axis_of_b_in_HSE06": "0.95 0.23 -0.23", "quadrupole_coupling_eQVzz/h_MHz": {"HSE06": -0.19, "DD-PBE0": -0.19, "r²SCAN": -0.19, "PBEsol": -0.2}, "η_in_HSE06": 0.8}], "agreement_between_methods": {"about": "Each is against HSE06. The overlap is 1 − Σ|s − s′|/Σ(|s| + |s′|) over all atoms, and is 1 where their spins are the same. The counts and the mean are over the shells above that have a principal value of 5 MHz or more in HSE06, and the mean is of the changes' sizes, in the principal value whose axis lies nearest to that of HSE06's largest. DD-PBE0 has nearly HSE06's share of exact exchange in this host, so their agreement is little test.", "DD-PBE0": {"overlap_of_the_atoms'_spins": 0.99, "shells_with_the_same_sign_of_a": "2 of 2", "same_strongest_shell": true, "mean_change_in_the_largest_principal_value_percent": 0}, "r²SCAN": {"overlap_of_the_atoms'_spins": 0.97, "shells_with_the_same_sign_of_a": "2 of 2", "same_strongest_shell": true, "mean_change_in_the_largest_principal_value_percent": 12}, "PBEsol": {"overlap_of_the_atoms'_spins": 0.92, "shells_with_the_same_sign_of_a": "2 of 2", "same_strongest_shell": true, "mean_change_in_the_largest_principal_value_percent": 27}}, "host_crystal": {"space_group": "F-43m", "primitive_cell_Å": ["1.8049 -1.8049 0.0000", "-1.8049 0.0000 -1.8049", "1.8049 1.8049 0.0000"], "supercell_matrix": [[-3, 0, 3], [-3, 0, -3], [-3, -6, -3]], "nearest_image_Å": 10.8}, "run_times": ["a rough start in PBEsol or PBEsol+U, an HSE06 relaxation, and the couplings in HSE06 and then in the three other methods, in VASP (216 atoms): 3,794 s on 16 vCPUs (AMD EPYC)."]}